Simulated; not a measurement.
{"formula": "ScMgNiRh", "space_group": "F-43m", "property": "relaxed structure and formation energy", "method": {"name": "r²SCAN", "program": "dft", "known_error": "On magnetic metals in our tests, it missed measured formation enthalpies by 0.08 eV per atom and volumes by 2% on average. Its competing phases and elements may have used any of our builds. Put on one zero, their energies agreed within 0.13 meV per atom in nine of ten, but about one magnetic run in fifty ended in another state."}, "notes": ["A learned potential took the relaxation's first steps, and DFT finished it. No distortion of lower symmetry was looked for, except any that an order of spins or orbitals brings, so the crystal may be unstable against one.", "The hull is built from a list of measured and predicted phases of these elements, in the same method. Most of those were relaxed by a learned potential and then loosely by DFT, which in a few left the potential's cell as it was.", "In our tests the cohesive energies of 22 transition metals missed by 0.4 eV per atom on average, and a compound carries its elements' errors in proportion.", "The states at the Fermi level are averaged over about 0.1 eV.", "Our list of phases has no other structure of this formula, so none was compared."], "caution": "Some of these results are doubtful; see the notes after them.", "structure": {"cell": {"a": 6.237}, "sites": [["Sc", "4a", 0, 0, 0], ["Mg", "4b", 0.5, 0.5, 0.5], ["Ni", "4c", 0.25, 0.25, 0.25], ["Rh", "4d", 0.75, 0.75, 0.75]], "relaxed_in": "r²SCAN", "before_relaxation": {"source": "a calculated one from the Alexandria database", "space_group": "F-43m", "cell": {"a": 6.291}, "sites": [["Sc", "4a", 0, 0, 0], ["Mg", "4b", 0.5, 0.5, 0.5], ["Ni", "4c", 0.25, 0.25, 0.25], ["Rh", "4d", 0.75, 0.75, 0.75]]}}, "values": {"formation_energy_eV_per_atom": -0.578, "energy_above_hull_meV_per_atom": 62, "cohesive_energy_eV_per_atom": 4.54, "band_gap_eV": 0.0, "states_at_fermi_level_per_eV_per_atom": 0.37, "unenhanced_sommerfeld_coefficient_mJ_per_K2_per_mol_of_atoms": 0.86, "density_g_per_cm3": 6.32, "volume_Å3_per_atom": 15.17, "magnetic_order": "antiferromagnetic", "kind_of_order_is_decided_in_this_method": false, "net_moment_μB_per_formula_unit": 0.0, "dimensions_of_bonding": 3, "is_polar": false, "nearest_neighbours_Å": {"Mg–Ni": 2.7, "Sc–Ni": 2.7, "Sc–Rh": 2.7}, "neighbours": {"Sc": "4 Ni at 2.70 Å, 4 Rh at 2.70 Å and 6 Mg at 3.12 Å", "Mg": "4 Ni at 2.70 Å, 4 Rh at 2.70 Å and 6 Sc at 3.12 Å", "Ni": "4 Sc at 2.70 Å, 4 Mg at 2.70 Å and 6 Rh at 3.12 Å", "Rh": "4 Sc at 2.70 Å, 4 Mg at 2.70 Å and 6 Ni at 3.12 Å"}, "lowest_mixture_of_other_formulas": [{"formula": "Sc5MgRh6", "space_group": "Immm", "share_of_atoms": 0.439, "formation_energy_eV_per_atom": -1.013, "structure_is_from": "Alexandria"}, {"formula": "ScMgNi4", "space_group": "F-43m", "share_of_atoms": 0.375, "formation_energy_eV_per_atom": -0.381, "structure_is_by_analogy": true}, {"formula": "Mg44Rh7", "space_group": "F-43m", "share_of_atoms": 0.172, "formation_energy_eV_per_atom": -0.228, "structure_is_from": "the Materials Project"}, {"formula": "Sc2MgRh3", "space_group": "P-3m1", "share_of_atoms": 0.013, "formation_energy_eV_per_atom": -0.94, "structure_is_by_analogy": true}], "energy_above_that_mixture_meV_per_atom": 62}, "notes_on_the_results": {"notes": ["The formation energy is relative to hcp Sc (ferromagnetic in r²SCAN, unlike the real metal; the moments lower that metal by about 40 meV per Sc atom), hcp Mg, ferromagnetic fcc Ni and fcc Rh.", "The magnetic order is undecided, since the lowest states are too close to rank with confidence. DFT often gives a metal weak moments that the real one lacks, so this one's may not be real."]}, "run_times": {"relaxation_and_ground_state": ["The learned potential PET-OMat, first guess at the structure, which DFT may not use (4 atoms): 8 s on 4 vCPUs (Intel Xeon).", "r²SCAN single point, 5 runs: from 4 s (4 atoms, 8×8×8 k-mesh, light settings) to 33 s (8 atoms, 256 k-points, spin-polarised, light settings) on 4 vCPUs (AMD EPYC), summing to 66 s.", "r²SCAN single point (8 atoms, 1,728 k-points, spin-polarised): 29 s on 16 vCPUs (AMD EPYC).", "r²SCAN relaxation (4 atoms, 9×9×9 k-mesh, spin-polarised, 4 steps): 14 s on 4 vCPUs (AMD EPYC).", "r²SCAN relaxation, 2 runs (4 atoms, spin-polarised, 4 steps): 15 s (3,456 k-points) and 16 s (15×15×15 k-mesh) on 16 vCPUs (AMD EPYC).", "r²SCAN single point with band energies (8 atoms, 1,728 k-points, bands at 186 k-points, spin-polarised): 33 s on 16 vCPUs (AMD EPYC).", "Together these used 31 vCPU-minutes."]}}